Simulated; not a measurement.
{"formula": "TlSbS2", "space_group": "P-1", "property": "relaxed structure and ground state", "method": {"name": "r²SCAN+rVV10", "program": "dft", "spin_orbit_shift_from": {"band gap": "r²SCAN+rVV10+SOC", "formation energy": "r²SCAN+rVV10+SOC"}, "in_general": "The crystal is relaxed with density functional theory in a plane-wave PAW code, using r²SCAN+rVV10, with spin. That is r²SCAN, a meta-GGA functional, with the nonlocal rVV10 term for dispersion forces. DFT starts from a learned potential's guess (PET-MAD or PET-OMat) where that lies near the starting structure, and from the starting structure too where the guess goes far. A few collinear magnetic orders are tried wherever a moment survives, and the relaxation keeps the starting symmetry unless such an order lowers it. All this is at 0 K, for perfectly ordered crystals, without zero-point energy, spin–orbit coupling or a Hubbard U."}, "structure": {"cell": {"a": 6.148, "b": 6.319, "c": 11.78, "alpha": 101.37, "beta": 97.6, "gamma": 104.03}, "sites": [["Tl", "2i", 0.0606, 0.3087, 0.1613], ["Tl", "2i", 0.3987, 0.7169, 0.5841], ["Sb", "2i", 0.095, 0.2168, 0.6556], ["Sb", "2i", 0.468, 0.7854, 0.0939], ["S", "2i", 0.0877, 0.1824, 0.4058], ["S", "2i", 0.1271, 0.2134, 0.8803], ["S", "2i", 0.4863, 0.8125, 0.8613], ["S", "2i", 0.499, 0.7795, 0.3251]], "relaxed_in": "r²SCAN+rVV10", "starting_structure": "a measured one from the Crystallography Open Database", "before_relaxation": {"space_group": "P-1", "cell": {"a": 6.123, "b": 6.293, "c": 11.838, "alpha": 101.34, "beta": 98.39, "gamma": 103.21}, "sites": [["Tl", "2i", 0.0616, 0.3084, 0.1619], ["Tl", "2i", 0.3944, 0.7154, 0.582], ["Sb", "2i", 0.0961, 0.2163, 0.6583], ["Sb", "2i", 0.4641, 0.7844, 0.093], ["S", "2i", 0.088, 0.18, 0.4044], ["S", "2i", 0.132, 0.221, 0.8806], ["S", "2i", 0.485, 0.811, 0.8603], ["S", "2i", 0.499, 0.778, 0.3231]]}}, "values": {"volume_Å3_per_atom": 26.72, "density_g_per_cm3": 6.06, "formation_energy_eV_per_atom": -0.419, "cohesive_energy_eV_per_atom": 3.24, "band_gap_eV": 1.5, "least_direct_gap_eV": 1.52, "formation_energy_with_spin_orbit_eV_per_atom": -0.377, "band_gap_with_spin_orbit_eV": 1.45, "magnetic_order": "none"}, "measured": ["Measured at an unlisted temperature: a = 6.123 Å, b = 6.293 Å, c = 11.838 Å, α = 101.34°, β = 98.39° and γ = 103.21° (Rey et al., Acta Crystallographica C, 1983; COD 9007704). The relaxed volume is 0.2% larger. In the measured cell, the relaxed fractional coordinates put every atom within 0.05 Å of its measured place."], "notes_on_the_results": {"notes": ["Relaxed TlSbS₂: space group P-1, 16 atoms in the primitive cell, 26.72 Å³ per atom, 6.06 g/cm³", "Neighbours: Tl1 has 7 S at 3.09 to 3.58 Å and 2 Sb at 3.71 and 3.73 Å. Tl2 has 6 S at 3.03 to 3.53 Å, 1 Sb at 3.58 Å and 1 Tl at 3.63 Å [1 more S at 3.67 Å]. Sb1 has 4 S at 2.42 to 2.90 Å, 2 Tl at 3.58 and 3.73 Å and 1 Sb at 3.72 Å [SbS₄, all to one side, with angles of 84 to 174°]. Sb2 has 4 S at 2.43 to 2.79 Å, 1 Tl at 3.71 Å and 2 Sb at 3.72 and 3.80 Å [SbS₄, all to one side, with angles of 86 to 174°]. S1 has 2 Sb at 2.42 and 2.90 Å and 4 Tl at 3.05 to 3.53 Å. S2 and S4 have 2 Sb at 2.47 to 2.71 Å (92 to 94° apart) and 3 Tl at 3.03 to 3.58 Å. S3 has 2 Sb at 2.43 and 2.79 Å (93° apart) and 3 Tl (1 at 3.09, 1 at 3.15 and 1 at 3.22 Å).", "The strongest bonds, judged by their lengths, form a three-dimensional network, which would be layers without the Tl–S bonds of 3.51 Å or more.", "DFT ends in this structure both from the starting structure and from a learned potential's guess.", "Formation energy: −0.419 eV per atom, from hcp Tl (space group P6_3/mmc), rhombohedral Sb (space group R-3m) and orthorhombic S₈ (space group Fddd).", "Magnetism: no moments survive from a start with parallel spins.", "Band gap (r²SCAN+rVV10): 1.50 eV, indirect, from a point near k = (−0.43, 0.15, 0.15) to a point near k = (−0.46, 0.06, 0.21). At their nearest, the two edges' k-points lie 0.10 Å⁻¹ apart. The least direct gap is 1.52 eV, at a point near k = (−0.44, 0.13, 0.18). Here k is in the reciprocal axes of the conventional cell.", "Band gap in r²SCAN+rVV10, with spin–orbit coupling: 1.45 eV, against 1.50 eV without it. With it the gap is direct, or nearly so.", "In r²SCAN+rVV10 the coupling raises the formation energy by 0.042 eV per atom, to −0.377."]}, "run_times": {"this_calculation": ["r²SCAN+rVV10 single point, 2 runs (16 atoms, 24 k-points, spin-polarised): 5 to 6 s each on 16 vCPUs (AMD EPYC).", "r²SCAN+rVV10 single point (16 atoms, 18 k-points): 12 s on 4 vCPUs (Intel Xeon).", "r²SCAN+rVV10 relaxation, 4 runs (16 atoms): from 7 s (18 k-points, 7 steps) to 17 s (108 k-points, 4 steps) on 16 vCPUs, summing to 49 s.", "r²SCAN+rVV10 single point with band energies, 4 runs (16 atoms, 24 k-points): from 6 s (bands at 33 k-points) to 13 s (bands at 132 k-points) on 16 vCPUs (AMD EPYC), summing to 31 s.", "r²SCAN+rVV10+SOC single point with band energies (16 atoms, 18 k-points, bands at 15 k-points): 14 s on 16 vCPUs (AMD EPYC).", "Together these used 29 vCPU-minutes."]}}